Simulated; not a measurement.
{"formula": "Zr2Ni2Ge", "space_group": "C2/c", "property": "optical response and colour of a metal", "method": {"name": "r²SCAN", "program": "dft", "known_error": "In our tests on 21 metals, its reflectance near 633 nm missed the measured one by 4 percentage points in the median, but by 19 to 28 in copper, TiN and AuAl₂, and in an earlier test by 38 in VN."}, "notes": ["The spectrum is that of independent particles, without local fields or spin–orbit coupling. The free electrons' damping isn't calculated, but taken as 0.1 eV. The transitions between bands are smeared by 0.1 eV, and their lifetimes, which would smooth peaks and dips, are left out.", "A reflectance is a flat surface's at normal incidence, and the colour is that of its mirror reflection in daylight. They and ε are means over polarisations. The film is free-standing and has that mean ε, and the sunlight is AM1.5G. The sphere is far smaller than the wavelength, and a value for a range is a mean over photon energy.", "The lowest plasmon is taken as the first energy at which ε₁ rises through zero with an ε₂ under 2, or under 5 if that zero is sharp. The strongest peak of energy loss can lie far higher. Over 8 eV ε₁ often grazes zero, so the plasmon can be many eV wide, and another zero could have counted. Its energy hasn't been tested against measurement."], "values": {"unscreened_plasma_energy_of_free_electrons_eV": 2.85, "least_unscreened_plasma_energy_over_polarisations_eV": 2.49, "polarisation_of_plasmon_and_onset": "in the direction in which the crystal conducts best", "lowest_plasmon_eV": 16.63, "interband_onset_eV": null, "reflectance_percent": {"450 nm": 46, "550 nm": 49, "633 nm": 55, "650 nm": 56}, "permittivity_at_633_nm": {"ε1": -2.6, "ε2": 18}, "interband_ε2": {"0.5 eV": 85, "0.75 eV": 55, "1 eV": 41, "1.25 eV": 32, "1.5 eV": 28, "2 eV": 17, "3 eV": 14, "5 eV": 11}, "plasmonic_quality_−ε1/ε2_at_633_nm": 0.14, "colour_CIELAB": {"L*": 76, "a*": 4, "b*": 4, "C*": 5}, "sunlight_absorbed_by_an_opaque_piece_percent": 42, "daylight_through_a_10_nm_film_percent": 28, "width_of_hyperbolic_range_eV": 0.0, "absorption_of_a_small_sphere_in_water_um2_per_um3": {"400 to 700 nm": 16, "700 to 1350 nm": 4.8}, "mean_interband_ε2_from_800_to_2500_nm": 45}, "structure": {"cell": {"a": 8.91, "b": 5.157, "c": 7.079, "beta": 103.78}, "sites": [["Zr", "8f", 0.1495, 0.1315, 0.147], ["Ni", "8f", 0.1346, 0.3728, 0.4985], ["Ge", "4e", 0, 0.6734, 0.25]], "relaxed_in": "r²SCAN", "starting_structure": "a calculated one from the Alexandria database"}, "ground_state": {"method": "r²SCAN", "program": "dft", "energy_above_hull_meV_per_atom": 89, "magnetic_order": "none"}, "notes_on_the_results": {"notes": ["The free electrons' plasma energy is 2.85 eV (3.3 at 28° from c, 2.7 along b and 2.5 at 41° from a). The plasmon is given for light polarised in the direction in which the crystal conducts best. That polarisation's ε₁ first rises through zero at 2.61 eV, but with an ε₂ of 14 that is too damped to count as a plasmon. The lowest zero that is sharp, or has little loss, is the plasmon at 16.63 eV.", "For light polarised in the direction in which the crystal conducts best, the ε₂ of the transitions between bands is already over 1 at 0.3 eV, the lowest energy that is looked at, so no onset is given. A clear window, in which it stays under 1 just above the plasmon, is looked for only where the plasmon lies under 5 eV.", "At 633 nm, by axis, ε is −4.2 + 16i along c, −3.6 + 16i along b and 0.13 + 22i perpendicular to the bc plane.", "The absorption of a small sphere of it in water has no strong, clear peak between 0.5 and 5 eV, but rises to 46 μm² per μm³ by 5 eV. The sphere's plasmon needs ε₁ near −3.5 and a small ε₂.", "From 3.26 eV to 5.02 eV, ε₁ is negative for one polarisation and positive for another, and that is the widest of several such stretches. But to count as hyperbolic it has to be larger in size than ε₂ in both, and no such range is 0.05 eV wide. Within that stretch it comes nearest at 3.88 eV, where ε is −1.7 + 12i at 16° from a and 1.7 + 12i at 30° from c."]}, "run_times": {"this_property": ["r²SCAN single point with independent-particle optics (10 atoms, 405 k-points, 164 bands, k·p interpolation between the k-points): 87 s on 16 vCPUs (Intel Xeon)."]}}